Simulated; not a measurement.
{"material": "Pnma Ni₂Ge(101) on Fm-3m Pt(110)", "family": "joints between two conductors", "design": {"substrate": "Pt", "film": "Ni2Ge", "fit": 1}, "method": "One abrupt interface between two stoichiometric slabs in vacuum, at 0 K, with the film strained to the substrate. Indices are on the axes of each space group's standard setting. Each crystal was relaxed beforehand in r²SCAN+rVV10 in VASP. The learned potential PET-MAD ranked its faces and endings, and with D3 chose the arrangement, and but for magnetic metals and some other magnets set the film's thinning and inner displacements and each slab's far face, which DFT holds as they are. r²SCAN+rVV10 in our DFT code (PAW, 480 eV, dipole correction) relaxed up to 6 Å on each side of the interface, and the same atoms of each slab alone, for up to three pairs of endings. The values are those of the pair with the highest work of separation less the cost of its two cuts, which is the potential's less what the bare slabs gain in DFT.", "check_against_measurements": {"summary": "The works were compared with published values for 30 pairs. The 6 pairs of solid elements, whose values rest on estimated surface energies, were 0.27 J/m² off (root mean square), but the 24 of a metal on a carbide, nitride or boride, mostly measured as liquid drops and then raised by 28% (the median by which the solid metals' calculated surface energies exceed their liquids' measured surface tensions), were 1.3 J/m² too high on average, and their differences hardly beat predicting none (1.15 against 1.26 J/m²). The work functions of 41 faces, nearly all of elements, were 0.31 eV off, and 0.11 eV too low on average. Works between other compounds, and the distance, are unchecked. About a fifth of the library was added after this comparison: most of its magnets, ordered alloys and semimetals, every crystal of over 24 atoms, and those with Pr, Nd or a noble gas.", "properties": {"work of separation": {"bar": "missed, with an error in a change of 1.18 J/m², against a bar of 0.45 and 1.44 for predicting no change", "least_change_taken_as_resolved": "1.45 J/m²"}, "contact potential": {"bar": "missed, with an error in a change of 0.41 eV, against a bar of 0.30 and 0.82 for predicting no change", "least_change_taken_as_resolved": "0.45 eV"}}}, "warnings": ["Nothing tests how far the two crystals would react in time, or whether this interface could be grown. Other faces, endings or oxygen contents can give very different values."], "substrate": {"formula": "Pt", "space_group": "Fm-3m", "lattice_lengths_A": [3.935, 3.935, 3.935], "face": "(110)", "cells_in_the_ending": 1, "outer_planes_before_relaxing": "Pt, Pt at 1.4 Å, Pt at 2.8 Å", "bare_work_function_eV": 5.43}, "film": {"formula": "Ni2Ge", "space_group": "Pnma", "lattice_lengths_A": [5.055, 3.787, 7.165], "face": "(101)", "cells_in_the_ending": 1, "outer_planes_before_relaxing": "NiGe, Ni₂Ge at 0.8 Å, Ni at 1.2 Å, NiGe at 2.3 Å", "on_the_relaxed_bare_face": "each element's outermost atom lies at a depth of 0.0 Å for Ge and 0.4 Å for Ni", "note": "The lattice lengths are the unstrained crystal's, and the bare levels the strained film's.", "bare_work_function_eV": 4.94}, "fit": "1 cell of Ni₂Ge(101) on 3 of Pt(110), with [010] along [001], in 32.9 Å² and 63 atoms; the film is strained by +3.9% and −4.8% in the plane and +1.0% along its normal", "values": {"work_of_separation_J_per_m2": 4.01, "shortest_distance_across_A": 2.44, "contact_potential_eV": -0.48}, "standard_errors": {"work_of_separation_J_per_m2": 0.03, "contact_potential_eV": 0.02, "shortest_distance_across_A": 0.01}, "definitions": {"work_of_separation_J_per_m2": "The energy to part the interface into two relaxed slabs, with the film still strained.", "shortest_distance_across_A": "The shortest distance between an atom of the substrate and one of the film.", "contact_potential_eV": "The film's work function less the substrate's, on the bare faces that join.", "standard_errors": "Rough allowances for tied endings, a field in a slab, charge in r²SCAN's bands or a semimetal's gap on the k-mesh. They aren't statistical, and leave out the method's own error."}, "search": ["the learned potential PET-MAD, with D3's dispersion, relaxed 32 placings of 2 pairs of endings, and has a work of separation of 4.08 J/m² for this one", "Ni₂Ge ends, before relaxing and in one cell of its face, in NiGe, Ni₂Ge at 0.8 Å, Ni at 1.2 Å, NiGe at 2.3 Å"], "other_endings": ["in the same DFT with Ni₂Ge ending in NiGe, Ni₂ at 0.5 Å, NiGe at 1.1 Å, NiGe at 2.1 Å, which ranks 0.11 J/m² behind: contact potential −0.53 eV and work of separation 3.96 J/m², with a bare work function of 4.90 eV for Ni₂Ge and Ge–Pt nearest across (its joined cell's furthest atom, of Ni, moved 0.57 Å)", "another pair of endings ties with the first, in this ranking or in the potential's alone, so its values could have come first"], "bonding": "shortest distance across 2.44 Å (Ge–Pt, the film's atom first); contacts within 1.17 times their covalent radii and 0.7 Å of both atoms' shortest: Ge–Pt 15.2 per nm² at 2.44–2.98 Å, Ni–Pt 24.4 per nm² at 2.54–2.82 Å", "structure": {"cell_A": [[0.0, 3.935, 0.0], [-8.348, 0.0, 0.0], [0.0, 0.0, 38.4]], "symbols": "Pt Pt Pt Pt Pt Pt Pt Pt Pt Pt Pt Pt Pt Pt Pt Pt Pt Pt Pt Pt Pt Pt Pt Pt Pt Pt Pt Ge Ni Ni Ni Ge Ni Ni Ge Ni Ni Ni Ge Ge Ni Ni Ni Ge Ni Ni Ge Ni Ni Ni Ge Ge Ni Ni Ni Ge Ni Ni Ge Ni Ni Ni Ge", "substrate_atoms": 27, "positions_from_the_learned_potential_A": [[-5.55, 0.0, 7.26], [-4.17, 1.97, 8.44], [-2.78, 0.0, 9.94], [-4.17, 1.97, 11.32], [-5.57, 0.0, 12.69], [-4.19, 1.97, 14.1], [-5.58, 0.02, 15.53], [-4.23, 2.0, 16.91], [-5.59, 0.06, 18.44], [-2.77, 0.0, 7.26], [-1.38, 1.97, 8.44], [-8.34, 0.0, 9.94], [-1.39, 1.97, 11.32], [-2.78, 0.0, 12.69], [-1.39, 1.96, 14.07], [-2.8, 0.0, 15.46], [-1.39, 1.95, 16.84], [-2.81, 0.0, 18.19], [-8.34, 0.0, 7.26], [-6.95, 1.97, 8.44], [-5.56, 0.0, 9.94], [-6.95, 1.97, 11.32], [0.0, 0.0, 12.69], [-6.95, 1.97, 14.1], [-8.33, 3.92, 15.47], [-6.93, 1.96, 16.94], [-0.01, 3.88, 18.19], [-5.52, 0.36, 31.14], [-7.18, 2.32, 30.74], [-3.2, 0.35, 30.47], [-1.4, 2.32, 30.53], [-0.24, 0.35, 30.7], [-4.89, 2.32, 30.03], [-6.73, 0.35, 29.06], [-2.92, 2.32, 28.85], [-1.61, 0.36, 28.63], [-8.28, 2.32, 28.5], [-4.28, 0.36, 28.22], [-5.97, 2.32, 27.95], [-8.3, 0.35, 27.05], [-1.68, 2.32, 26.75], [-5.99, 0.35, 26.42], [-4.2, 2.32, 26.46], [-2.95, 0.36, 26.2], [-7.66, 2.32, 25.92], [-0.99, 0.34, 24.91], [-5.68, 2.27, 24.64], [-4.44, 0.3, 24.35], [-2.68, 2.3, 24.39], [-6.97, 0.3, 24.13], [-0.36, 2.3, 23.79], [-2.69, 0.34, 22.8], [-4.4, 2.22, 22.56], [-0.35, 0.34, 22.4], [-7.04, 2.27, 22.2], [-5.72, 0.28, 22.08], [-1.93, 2.33, 21.75], [-3.87, 0.05, 20.73], [-0.06, 2.26, 20.09], [-7.22, 0.29, 20.41], [-5.52, 2.08, 20.2], [-1.46, 0.4, 20.29], [-3.25, 2.01, 19.6]], "relaxed_positions_A": [[-5.55, 0.0, 7.26], [-4.17, 1.97, 8.44], [-2.78, 0.0, 9.94], [-4.17, 1.97, 11.32], [-5.57, 0.0, 12.69], [-4.19, 1.98, 14.09], [-5.58, 0.03, 15.51], [-4.24, 2.01, 16.87], [-5.6, 0.11, 18.49], [-2.77, 0.0, 7.26], [-1.38, 1.97, 8.44], [-8.34, 0.0, 9.94], [-1.39, 1.97, 11.32], [-2.78, 0.0, 12.69], [-1.39, 1.97, 14.06], [-2.79, 0.01, 15.43], [-1.4, 1.97, 16.8], [-2.81, 0.02, 18.16], [-8.34, 0.0, 7.26], [-6.95, 1.97, 8.44], [-5.56, 0.0, 9.94], [-6.95, 1.97, 11.32], [0.0, 0.0, 12.69], [-6.95, 1.97, 14.1], [-8.34, 3.93, 15.45], [-6.92, 1.97, 16.91], [-0.01, 3.87, 18.17], [-5.51, 0.32, 31.15], [-7.17, 2.28, 30.75], [-3.19, 0.32, 30.49], [-1.39, 2.28, 30.55], [-0.23, 0.32, 30.72], [-4.87, 2.28, 30.05], [-6.71, 0.32, 29.08], [-2.91, 2.29, 28.87], [-1.6, 0.32, 28.64], [-8.27, 2.28, 28.52], [-4.26, 0.32, 28.24], [-5.96, 2.28, 27.96], [-8.28, 0.32, 27.06], [-1.67, 2.28, 26.77], [-5.97, 0.32, 26.43], [-4.19, 2.29, 26.48], [-2.94, 0.32, 26.22], [-7.64, 2.29, 25.93], [-0.98, 0.3, 24.93], [-5.67, 2.25, 24.65], [-4.41, 0.29, 24.37], [-2.65, 2.26, 24.37], [-6.94, 0.29, 24.1], [-0.35, 2.27, 23.79], [-2.72, 0.3, 22.79], [-4.42, 2.22, 22.56], [-0.37, 0.3, 22.41], [-7.05, 2.25, 22.19], [-5.71, 0.26, 22.06], [-1.94, 2.29, 21.74], [-3.86, 0.07, 20.7], [-0.07, 2.23, 20.07], [-7.24, 0.27, 20.42], [-5.52, 2.1, 20.21], [-1.45, 0.35, 20.28], [-3.23, 2.02, 19.58]], "largest_force_eV_per_A": 0.015}, "run_times": ["structure search with the learned potential PET-MAD and D3 (63 atoms): 180 s on 16 vCPUs (AMD EPYC).", "r²SCAN+rVV10 relaxation of a slab in our DFT code, 5 runs (27 to 63 atoms): 49 to 502 s each on 16 vCPUs (AMD EPYC, Intel Xeon).", "r²SCAN+rVV10 single point of a slab in our DFT code, 5 runs (27 to 63 atoms): 33 to 258 s each on 16 vCPUs (AMD EPYC, Intel Xeon)."]}